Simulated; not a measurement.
{"formula": "BaRh2Sn2", "space_group": "I4/mmm", "property": "band gap", "method": {"name": "HSE06, without phonons or spin–orbit coupling", "program": "dft", "known_error": "In our tests HSE06 closed several narrow gaps, of up to 0.3 eV, and an optical one of 0.75 eV. A zero can also be false where the real crystal has a lower symmetry."}, "structure": {"cell": {"a": 4.492, "c": 12.04}, "sites": [["Ba", "2a", 0, 0, 0], ["Rh", "4d", 0, 0.5, 0.25], ["Sn", "4e", 0, 0, 0.3603]], "relaxed_in": "r²SCAN", "starting_structure": "a calculated one from the Open Quantum Materials Database"}, "values": {"band_gap_eV": 0.0, "band_gap_with_spin_orbit_eV": null}, "ground_state": {"method": "r²SCAN", "program": "dft", "energy_above_hull_meV_per_atom": 0, "band_gap_eV": 0.0, "band_gap_with_spin_orbit_eV": 0.0, "magnetic_order": "none"}, "notes_on_the_results": {"notes": ["HSE06 with spin–orbit coupling wasn't run, since so plain a metal would have no gap with it either."]}, "run_times": {"this_property": ["HSE06 single point with band energies (5 atoms, 147 k-points, bands at 5 k-points): 67 s on 16 vCPUs (AMD EPYC)."]}}